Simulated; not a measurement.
{"property": "capture of carriers at a defect's level", "host": "β-Ga₂O₃", "formula": "Ga2O3", "space_group": "C2/m", "defect": "Re on a site of Ga", "symbol": "Re_Ga", "level": "(+2/+1)", "lies_on": "site 2 of Ga's 2 kinds (6 O at a mean 2.00 Å in the crystal)", "series": ["Capture at the levels of Re_Ga in β-Ga₂O₃", "Capture at the (+2/+1) level of Re_Ga in β-Ga₂O₃, alone and with a neighbouring defect", "Capture at the (+2/+1) level of defects on a site of Ga in β-Ga₂O₃", "Capture at the (+2/+1) level of Re on a cation's site, in several hosts"], "method": "Every value is calculated by DFT, and not measured, in our plane-wave PAW DFT code. Each is under its method's name: the screened hybrid HSE06; DD-r²SCAN, which is r²SCAN with a share of 1/ε∞ = 0.265 of unscreened exact exchange; the middle-range hybrid HISS; or plain r²SCAN, whose gap is too narrow. The cell has 170 sites, on r²SCAN's lattice, with one mean-value k-point and smooth cutoffs centred on 510 eV (HSE06 and HISS) and 540 eV (DD-r²SCAN and r²SCAN). Each charge's start came from a search of many sites, shapes and spins in r²SCAN and HSE06. HSE06 relaxed those starts. To find two states that a downhill path joins, one charge's structure is then given the other charge and relaxed. Each method relaxed both states at those spins, and followed each along the line through the minima, with closed shells kept unpolarised. Lower electronic states were searched for at both minima's structures, and not at the other points. The points take a looser SCF tolerance than the default, which moved a test's energy by under 0.2 meV. Where the carrier leaves its orbital on the defect, the difference of the two curves is extended as a straight line. Levels have Kumagai and Oba's correction (Phys. Rev. B 89, 195205), and count from that method's own band edges. The ions beyond the cell are added, as a second vibration that a point charge displaces, to the relaxation energies, Huang–Rhys factors, light, barriers and cross-sections. Cross-sections follow Alkauskas, Yan and Van de Walle (Phys. Rev. B 90, 075202), on each method's anharmonic curves. All take HSE06's electron–phonon coupling with the bands within 26 meV of the edge, uncorrected for the cell's charge, and a point charge's Sommerfeld factor at HSE06's harmonic mean mass. That analysis is by our own code. There is no spin–orbit coupling, dispersion term, vibrational entropy or narrowing of the gap by vibrations.", "lab_check": {"result": "This kind missed most of the marks that were set before it was compared with measurements. Only its levels passed. The figures are HSE06's, mostly for Si, Ge and GaN, and no gate oxide or silicon nitride was checked.", "levels": "Passed in HSE06 and DD-r²SCAN, and missed in the other two. 55 of 57 were found, and missed by 0.13 eV on average (10% of the gap), and by up to 0.67. DD-r²SCAN's missed by 0.13, HISS's by 0.18 and r²SCAN's by 0.28. Differences within a host missed by 0.14 eV, which is 90% of their mean size, though those over 0.2 eV had the right sign in 93% of pairs. The only three in oxides (Ga₂O₃ and ZnO) were all about 0.4 eV too shallow (34 to 71% of their depth). HSE06's gaps of GaN and AlN are 8% too narrow, and the other hybrids' 5 to 16% too wide. Oxides' gaps may be further off.", "relaxation_energies": "Missed. 20 were too large by 0.17 eV on average (53% of the measured mean), as an offset and not a factor, and the other hybrids' were larger still. In GaN about 0.07 eV of that comes from how the measured ones are defined. Changes within a host were good to 28%, and those over 0.1 eV had the right sign in 96% of pairs. Ten phonon energies were 37% too low, largely as they leave out the ions beyond the cell.", "light": "Missed. All 16 energies were too low, by 0.45 eV on average (17%; DD-r²SCAN's missed by 12% and HISS's by 11%) and by up to 1.3 in ZnO, though changes over 0.2 eV within a host all had the right sign. Ten widths in GaN were within 11% on average, but their order was unreliable.", "cross_sections": "Missed badly. 30 of 44 got a value. The 16 that release under three times their relaxation energy were off by a median factor of 10, and by up to 10⁵. The other 14 were off by a median factor of about 6,000, and by up to 10¹⁰ or more, nearly all too low, as were all 7 at attractive centres.", "barriers": "Missed. The cross-sections' own had a value for only 11, which missed by 0.02 eV on average, or as much as their size. Of the 16 classical barriers on the curves, 8 were under 0.1 eV, and the rest were 0.12 to 2.3 eV. So a high barrier or a small cross-section here doesn't show that the real capture is slow."}, "known_error": "A random sample, of 69 levels of 25 defects, was repeated in HSE06 in a cell about twice as large, at one k-point. In gaps over 2 eV the levels moved by 0.3% of the gap on average, the relaxation energies by 1.5% of their mean and the barriers by 5% of theirs. In narrower gaps those were 1.3%, 7% and 27%, the last mostly in a few cases. Cross-sections typically moved under twofold, but at worst by over 10⁵ (in Ge). By the later, fuller set of those repeats, about one in nine distances between the minima, and one in seven Huang–Rhys factors, moved by 10% or more. Searching 26 crossings in all coordinates changed their barriers by about 20% of their mean, and lowered 5 by over 0.1 eV. In a small cell, VASP's HSE06 repeated 172 sums of the two relaxation energies to 0.3% of their mean in the wider gaps, and to 0.5% in the narrower. In one more it ended in another electronic state, and was 55% higher. A barrier that rests on an extended curve is rough. Searching 47 defects again, with three times the random moves, found a state that was over 0.1 eV lower at 5 of their 154 stable charges (3%), all in oxides.", "definitions": "Q is the mass-weighted distance along the straight line from the higher charge's minimum (x = 0) to the lower's (x = 1). A charge's relaxation energy is its energy at the other's structure above its own minimum. Its phonon energy is from the cell's curvature along Q about that minimum, and its Huang–Rhys factor counts the phonons in its relaxation. A barrier on the curves is the least classical energy at which the two states meet, with the carrier at its band's edge. Tunnelling or a crossing off the line can make a real activation energy far lower, and a repulsive centre's field adds to it. Marcus's is (released − λ)²/4λ, for the mean relaxation energy λ, where the two are within twofold. A capture is inverted if it releases more than the final charge's relaxation energy. Light's energies are vertical ones, between the level and that band's edge. They're given where they lie in the gap and both charges keep the carrier on the defect, and don't show that it glows. A width is at half height, for a Gaussian. It takes one vibration along the line for all those in the cell, and so is narrower than they would give wherever soft and stiff ones both take part. A cross-section is for direct capture by many phonons alone, into one final structure, and is the coefficient over √(3kT/m), with the density-of-states mass. It leaves out capture through excited or hydrogen-like states, other vibrations, Auger capture and light, so a real one can be far larger. The carrier is taken to be in its band, though many oxides trap holes by themselves. A host's atom between the sites, with an empty site beside it, has sometimes just swung aside by about 1 Å, with its bonds whole. A small v is a vacancy.", "notes_with_values_in_HSE06_unless_they_name_another_method": ["In this host HSE06 traps a hole with no defect, about 0.24 eV from its band's edge. So a defect binds one only by as much as its level is deeper than that.", "Some of these results are doubtful; see the notes after them."], "band_gap_eV": {"HSE06": 4.21, "DD-r²SCAN": 5.54, "HISS": 5.39, "r²SCAN": 3.02}, "level_above_valence_band_eV": {"HSE06": 1.79, "DD-r²SCAN": 2.24, "HISS": 2.18, "r²SCAN": 1.13}, "distance_between_the_minima_u½Å": {"HSE06": 1.64, "DD-r²SCAN": 1.67, "HISS": 1.7, "r²SCAN": 1.55}, "longest_move_of_an_atom_Å": {"HSE06": 0.1, "DD-r²SCAN": 0.11, "HISS": 0.11, "r²SCAN": 0.1}, "part_of_each_relaxation_energy_from_ions_beyond_the_cell_eV": 0.3, "states": [{"charge": 2, "net_spin_μB": 2, "structure_in_HSE06": "One Re lies on a 6-fold site of Ga, with 6 O at 1.87 to 2.05 Å.", "relaxation_energy_eV": {"HSE06": 0.97, "DD-r²SCAN": 1.03, "HISS": 1.07, "r²SCAN": 0.87}, "phonon_energy_meV": {"HSE06": 47, "DD-r²SCAN": 48, "HISS": 48, "r²SCAN": 46}, "Huang_Rhys_factor": {"HSE06": 18.0, "DD-r²SCAN": 19.0, "HISS": 20.0, "r²SCAN": 16.0}}, {"charge": 1, "net_spin_μB": 3, "structure_in_HSE06": "One Re lies on a 6-fold site of Ga, with 6 O at 1.99 to 2.05 Å.", "relaxation_energy_eV": {"HSE06": 1.02, "DD-r²SCAN": 1.08, "HISS": 1.11, "r²SCAN": 0.93}, "phonon_energy_meV": {"HSE06": 47, "DD-r²SCAN": 48, "HISS": 48, "r²SCAN": 47}, "Huang_Rhys_factor": {"HSE06": 19.0, "DD-r²SCAN": 20.0, "HISS": 21.0, "r²SCAN": 17.0}}], "electron_capture": {"reaction": "Re_Ga(+2) + e⁻ → Re_Ga(+1)", "centre": "attractive", "energy_released_eV": {"HSE06": 2.42, "DD-r²SCAN": 3.3, "HISS": 3.21, "r²SCAN": 1.89}, "barrier_rests_on_an_extended_curve_in": "r²SCAN", "Marcus's_barrier_eV": {"HSE06": 0.51, "DD-r²SCAN": 1.19, "HISS": 1.03, "r²SCAN": 0.27}, "emitted_light_eV": {"HSE06": 1.4, "DD-r²SCAN": 2.22, "HISS": 2.1, "r²SCAN": 0.96}, "its_width_at_0_K_eV": {"HSE06": 0.57, "DD-r²SCAN": 0.59, "HISS": 0.6, "r²SCAN": 0.55}, "absorbed_light_that_frees_the_carrier_eV": {"HSE06": 3.39, "DD-r²SCAN": 4.34, "HISS": 4.29, "r²SCAN": 2.76}, "doubts_on_the_cross_section": "An attractive centre often captures much faster through its hydrogen-like states.", "direct_multiphonon_cross_section_at_300_K_cm²": {"HSE06": 1e-19, "DD-r²SCAN": 1.8e-24, "HISS": 1.8e-23, "r²SCAN": 6.6e-18}, "its_range_among_the_hybrids_in_decades": 4.7, "in_HSE06": {"coupling_eV_per_u½Å": 0.016, "coupling_taken_at": "Re_Ga(+2)", "Sommerfeld_factor_at_300_K": 15.0, "coefficient_at_300_K_cm³_per_s": 2.3e-12, "cross_section_cm²": {"150 K": 4.7e-20, "450 K": 3.5e-19}, "its_activation_energy_near_300_K_eV": 0.06}}, "hole_capture": {"reaction": "Re_Ga(+1) + h⁺ → Re_Ga(+2)", "centre": "repulsive", "energy_released_eV": {"HSE06": 1.79, "DD-r²SCAN": 2.24, "HISS": 2.18, "r²SCAN": 1.13}, "barrier_rests_on_an_extended_curve_in": "HSE06, DD-r²SCAN, HISS and r²SCAN", "barrier_on_the_curves_eV": {"r²SCAN": 0.02}, "Marcus's_barrier_eV": {"HSE06": 0.16, "DD-r²SCAN": 0.33, "HISS": 0.27, "r²SCAN": 0.02}, "emitted_light_eV": {"HSE06": 0.82, "DD-r²SCAN": 1.21, "HISS": 1.1, "r²SCAN": 0.27}, "absorbed_light_that_frees_the_carrier_eV": {"HSE06": 2.8, "DD-r²SCAN": 3.32, "HISS": 3.29, "r²SCAN": 2.06}, "doubts_on_the_cross_section": "The coupling along the line is very weak, as it is where symmetry forbids it, so other vibrations, or a band just past the edge, may carry the capture. A point charge overstates the repulsion of so heavy or weakly screened a carrier.", "direct_multiphonon_cross_section_at_300_K_cm²": {"HSE06": 5.2e-24, "DD-r²SCAN": "under 1e-24", "HISS": "under 1e-24", "r²SCAN": 1.1e-22}, "in_HSE06": {"coupling_eV_per_u½Å": 0.001, "coupling_taken_at": "Re_Ga(+2)", "Sommerfeld_factor_at_300_K": 1.4e-05, "coefficient_at_300_K_cm³_per_s": 3.1e-17, "cross_section_cm²": {"150 K": "under 1e-24", "450 K": 4.7e-23}, "its_activation_energy_near_300_K_eV": 0.14}}, "agreement_between_methods": {"the_level_lies": {"in the gap's lower half": "HSE06, DD-r²SCAN, HISS and r²SCAN"}, "the_lower_barrier_on_the_curves_is": {"the hole's": "HSE06, DD-r²SCAN, HISS and r²SCAN"}, "the_electron's_capture_is": {"inverted": "HSE06, DD-r²SCAN, HISS and r²SCAN"}, "the_hole's_capture_is": {"inverted": "HSE06, DD-r²SCAN, HISS and r²SCAN"}, "range_of_λ_among_the_hybrids_as_percent_of_its_mean": 9}, "atoms_in_HSE06": {"orbital_that_takes_the_carrier": "By Löwdin's projections at x = 0.5 and one k-point, which can make like atoms differ, it has 64% on Re1 (mostly d), 12% on O1 (mostly p) and 7% on O2 (mostly p), and 0% on the half of the atoms that is furthest from the defect.", "bonds_and_near_distances_that_change_most_Å_from_+2_to_+1": ["O1–Ga1 2.112 → 1.978", "O1–Re1 1.874 → 1.992", "O3–Ga2 2.226 → 2.135", "O2–Re1 1.929 → 1.998", "O3–Re1 1.954 → 2.022", "Ga2–O5 2.126 → 2.059"], "columns": "atom | place at x = 0, in Å from the defect's middle | move to x = 1, in Å | moments at x = 0 and 1, in μB | Bader charges likewise", "nearest_atoms": ["Re1 | 0.00 0.00 0.00 | 0.00 0.02 0.03 | 1.51 2.33 | 2.70 2.35", "O1 | 0.28 -1.43 -1.18 | 0.04 -0.10 -0.01 | 0.04 0.10 | -1.18 -1.28", "O2 | -1.90 0.04 -0.34 | -0.06 -0.02 -0.06 | 0.06 0.10 | -1.24 -1.29", "O3 | 1.87 0.00 0.57 | 0.06 0.02 0.07 | 0.04 0.06 | -1.27 -1.30", "O4 | 0.30 1.54 -1.19 | 0.01 0.03 0.01 | 0.12 0.10 | -1.25 -1.28", "O5 | -0.19 1.47 1.35 | 0.03 0.07 0.04 | 0.03 0.05 | -1.29 -1.31", "O6 | -0.17 -1.50 1.38 | 0.01 -0.01 0.01 | 0.05 0.05 | -1.29 -1.31", "Ga1 | -0.01 -3.13 0.04 | 0.01 0.04 -0.06 | 0.02 0.02 | 2.05 2.05", "Ga2 | 1.78 1.59 2.13 | -0.01 -0.02 -0.02 | 0.00 0.01 | 2.04 2.05"]}, "curves_in_HSE06": {"columns": "x | Q in u½Å | the cell's energy in eV above its own minimum, of Re_Ga(+2) | of Re_Ga(+1). Brackets mark a point that the curve leaves out, as one charge's electrons are changing their state there or before it, and a dash one that wasn't obtained.", "points": ["-1.81 | -2.97 | 2.615 | –", "-1.35 | -2.21 | 1.412 | (3.882)", "-0.90 | -1.48 | 0.610 | 2.653", "-0.45 | -0.73 | 0.146 | 1.521", "0.00 | 0.00 | 0.000 | 0.720", "0.25 | 0.41 | 0.044 | 0.403", "0.50 | 0.82 | 0.175 | 0.178", "0.75 | 1.23 | 0.390 | 0.044", "1.00 | 1.64 | (0.674) | 0.000", "1.44 | 2.36 | (1.279) | 0.139", "1.92 | 3.14 | – | 0.600", "2.41 | 3.94 | – | 1.403", "2.91 | 4.76 | – | 2.606"]}, "host_crystal": {"primitive_cell_Å": ["0.0000 3.0398 0.0000", "-1.3888 0.0000 5.6410", "6.1283 -1.5199 0.0022"], "supercell_matrix": [[-2, -2, -1], [-4, 1, 0], [1, -1, -2]], "nearest_image_Å": 12.6, "means_over_directions_in_r²SCAN": {"optical_permittivity": 3.78, "static_permittivity": 11.0, "mean_longitudinal_optical_phonon_meV": 80}, "masses_of_one_band_and_valley_in_HSE06": {"electron": {"density_of_states": 0.27, "harmonic_mean": 0.27}, "hole": {"density_of_states": 3.7, "harmonic_mean": 3.6}}}, "notes_on_the_results": {"notes_with_values_in_HSE06_unless_they_name_another_method": ["In HSE06, DD-r²SCAN and HISS the carrier changes its orbital on the defect between the minima. The curves keep to one orbital, so barriers beyond that change are less sure."]}, "run_times": ["HSE06 relaxation and search for lower electronic states in our DFT code, 3 runs (170 atoms): 31 to 51 s each on one H100.", "HSE06 in our DFT code: both charges' relaxations, the points of both curves, and the searches for lower electronic states (170 atoms): 309 s on one H100.", "HSE06 relaxation of the perfect supercell, and band edges in the primitive cell, in our DFT code (170 atoms): 19 s on one H200.", "HSE06 electron–phonon couplings with the band edges in our DFT code (170 atoms): 235 s on one H100.", "DD-r²SCAN in our DFT code: both charges' relaxations, the points of both curves, and the searches for lower electronic states (170 atoms): 495 s on one H100.", "DD-r²SCAN relaxation of the perfect supercell, and band edges in the primitive cell, in our DFT code (170 atoms): 17 s on one H200.", "HISS in our DFT code: both charges' relaxations, the points of both curves, and the searches for lower electronic states (170 atoms): 536 s on one H100.", "HISS relaxation of the perfect supercell, and band edges in the primitive cell, in our DFT code (170 atoms): 51 s on one H200.", "r²SCAN in our DFT code: both charges' relaxations, the points of both curves, and the searches for lower electronic states (170 atoms): 1,173 s on 32 vCPUs (AMD EPYC 9755).", "r²SCAN relaxation of the perfect supercell, and band edges in the primitive cell, in our DFT code (170 atoms): 20 s on 32 vCPUs (AMD EPYC)."]}